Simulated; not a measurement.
{"formula": "Ru2WAl", "space_group": "Fm-3m", "property": "plasma frequency and Fermi velocity", "method": {"name": "r²SCAN", "program": "The DFT code and BoltzTraP2 26.3.1", "known_error": "In our tests on 28 metals, its plasma frequencies missed the measured ones by 13% in the median and were mostly too high, most of all in the magnets Fe and FeSn, at 1.7 and 2.6 times the measured."}, "notes": ["BoltzTraP2 interpolated the bands from 120 irreducible k-points. The sums over the Fermi surface are at 300 K, without spin–orbit coupling. The plasma frequency is Drude's, unscreened. All electrons are taken to have one mean free path λ, which isn't calculated. Correlations that make electrons heavier are left out.", "These are the figures of the magnetic order that is given, and can change much with that order."], "caution": "The crystal's structure or ground state is in some doubt; see the notes after the results.", "structure": {"cell": {"a": 6.092}, "sites": [["Ru", "8c", 0.25, 0.25, 0.25], ["W", "4a", 0, 0, 0], ["Al", "4b", 0.5, 0.5, 0.5]], "relaxed_in": "r²SCAN", "starting_structure": "a calculated one from the Alexandria database"}, "values": {"plasma_frequency_eV": 3.99, "rms_fermi_velocity_1e5_m_per_s": 3.16, "resistivity_times_mean_free_path_1e-16_ohm_m2": 11.1, "spin_polarisation_of_current_percent": 19}, "ground_state": {"method": "r²SCAN", "program": "dft", "energy_above_hull_meV_per_atom": 99, "magnetic_order": "ferromagnetic"}, "notes_on_the_results": {"notes": ["The mean plasma frequency is 3.08 eV for the majority spin and 2.54 eV for the minority spin, which add in squares. In these sums the two spins have 0.74 and 0.12 states per eV and atom, with root-mean-square velocities of 2.64 and 5.30 × 10⁵ m/s. With one relaxation time, the current's spin polarisation is 19%, in favour of the majority spin.", "The remaining notes are on the crystal's structure and ground state.", "DFT often gives a metal weak moments that the real one lacks, so this one's may not be real."]}, "run_times": {"this_property": ["r²SCAN single point with band energies, 3 runs (4 atoms, 16×16×16 k-mesh, spin-polarised): from 22 s (bands at 120 k-points) to 29 s (bands at 320 k-points) on 4 vCPUs (Intel Xeon), summing to 78 s.", "BoltzTraP2, band interpolation and Boltzmann transport, 2 runs (4 atoms, 6 bands): 6 s (56 irreducible k-points) and 7 s (120 irreducible k-points) on 4 vCPUs (AMD EPYC).", "Together these used 6.1 vCPU-minutes."]}}